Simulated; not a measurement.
{"formula": "Sr3Fe2O5Br2", "space_group": "I4/mmm", "property": "magnetic ordering temperature, exchange couplings and magnons", "method": {"name": "r²SCAN linear response, with a classical Monte Carlo", "program": "The DFT code and UppASD 6.0.2", "known_error": "On insulators it came within a fifth of the measured ordering temperature for 10 of 16 in our first test, but within a quarter for only 3 of 11 in a second, where it gave 0.5 to 5 times the measured one."}, "notes": ["The spins are turned slightly, with all the electrons free to relax, and the energy is mapped on E = −Σ J e·e over pairs of unit vectors, so a positive J favours parallel spins.", "The magnons are from linear spin-wave theory without anisotropy.", "The response is on a k-mesh of 60 points, with 252 empty bands and a smearing of 0.05 eV.", "The response leaves out the U with which the crystal was relaxed.", "The Curie–Weiss temperature is much rougher than an ordering temperature, and can have the wrong sign where couplings compete.", "A coupling's neighbours are the number of such pairs that an atom of its first site has, on average.", "With the same couplings, quantum spins S would have mean-field and Curie–Weiss temperatures (S + 1)/S times as large as these classical ones.", "For Cr, Mn, Fe and Ni, r²SCAN's couplings are about 1.1 to 1.7 times too strong (judging by Alaei et al., arXiv:2504.15764). Classical spins order too low, which partly hides that in the temperature.", "The remaining notes are on the crystal's structure and ground state.", "In our tests on oxides, the gap in r²SCAN with a U missed measured ones by 0.5 eV on average, and was about as often too wide as too narrow.", "r²SCAN+U+rVV10 can choose the wrong magnetic order, or give one to a crystal that really has none."], "caution": "Some of these results are doubtful; see the notes after them.", "values": {"neel_temperature_K": 541, "mean_field_temperature_K": 1160, "curie_weiss_temperature_K": -1180, "model_keeps_the_order": true, "magnon_bandwidth_meV": 127, "fastest_magnon_speed_km_per_s": 46, "slowest_magnon_speed_km_per_s": 1.3, "mean_spins_with_what_they_induce_μB": {"Fe": 4.61}, "chief_couplings": [{"pair": "Fe–Fe", "distance_Å": 3.75, "neighbours": 1, "spins": "opposed", "J_meV": -114.9}, {"pair": "Fe–Fe", "distance_Å": 3.96, "neighbours": 4, "spins": "opposed", "J_meV": -46.5}, {"pair": "Fe–Fe", "distance_Å": 5.45, "neighbours": 4, "spins": "parallel", "J_meV": -2.9}, {"pair": "Fe–Fe", "distance_Å": 5.6, "neighbours": 4, "spins": "parallel", "J_meV": 1.0}]}, "structure": {"cell": {"a": 3.956, "c": 25.349}, "sites": [["Sr", "2a", 0, 0, 0], ["Sr", "4e", 0, 0, 0.1457], ["Fe", "4e", 0, 0, 0.4261], ["O", "2b", 0, 0, 0.5], ["O", "8g", 0, 0.5, 0.0836], ["Br", "4e", 0, 0, 0.3]], "relaxed_in": "r²SCAN+U+rVV10 (U = 2.5 eV on Fe)", "starting_structure": "a measured one from the Crystallography Open Database"}, "measured": ["The measured magnetic order is antiferromagnetic, in a G-type pattern, at 4 K, by neutron diffraction, on a polycrystal (Rong et al., arXiv:2611.20133, 2026).", "The measured Néel temperature is about 540 K, from the magnetic susceptibility, on a polycrystal (Rong et al., arXiv:2611.20133, 2026).", "A real order can be non-collinear, or repeat over a longer distance than any of the few arrangements that are calculated."], "ground_state": {"method": "r²SCAN+U+rVV10", "program": "dft", "energy_above_hull_meV_per_atom": 0, "magnetic_order": "antiferromagnetic"}, "notes_on_the_results": {"notes": ["In this calculation it is an insulator.", "All of one atom's couplings add up to: Fe +299 meV. In such a sum each counts as positive where it favours this order. The model fades them out between 7 and 14 Å, and each sum is of the faded ones, though the chief couplings are given whole. In the model, parallel spins lie 302 meV per spin above this order, with the structure held.", "In the model this order is stable against every small turn, so no spiral, canting or other order lies lower.", "In one direction its order has next to no stiffness, since its layers or chains are hardly coupled or since couplings cancel, and a lone layer or chain of such spins never quite orders. So the Monte Carlo's figure is only an estimate: the temperature at which the order spreads across the finite sample that was simulated, or across one of its layers. Whether and where the real crystal orders would depend on its anisotropy and on quantum fluctuations, which are left out."]}, "run_times": {"this_property": ["r²SCAN single point (24 atoms, 48 k-points, spin-polarised, light settings): 14 s on 16 vCPUs (AMD EPYC).", "r²SCAN single point with exchange couplings (24 atoms, 60 k-points, spin-polarised): 4.6 min on 16 vCPUs (AMD EPYC).", "UppASD, classical Heisenberg Monte Carlo temperature scan with the model's ground state and spin waves (4 spins and 210 couplings per cell, supercells of some thousands of spins): 30 s on 16 vCPUs (Intel Xeon).", "Together these used 85 vCPU-minutes."]}}